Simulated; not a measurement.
{"formula": "Ag2Au3In2", "space_group": "C2/m", "property": "Mössbauer parameters", "of": {"nucleus": "197Au"}, "method": {"name": "r²SCAN", "program": "dft", "known_error": "Those of linear gold(I) were 11 to 38% too small, and those of square-planar gold(III) up to 1.9 mm/s off, most of all where the measured one is near zero."}, "notes": ["Spin–orbit coupling is left out, which can move the gradients at and beside Au and In. In our tests it moved some heavy elements' by next to nothing, and Bi's in Bi₂Se₃ by over half."], "structure": {"cell": {"a": 12.919, "b": 3.254, "c": 7.148, "beta": 114.52}, "sites": [["Ag", "4i", 0.3877, 0, 0.2126], ["Au", "2a", 0, 0, 0], ["Au", "4i", 0.092, 0, 0.4379], ["In", "4i", 0.3033, 0, 0.7669]], "relaxed_in": "r²SCAN", "starting_structure": "a calculated one from the Alexandria database"}, "values": {"sites": {"Au1": {"isomer_shift_mm_per_s": null, "quadrupole_splitting_mm_per_s": -1.56, "Vzz_1e21_V_per_m2": -14.1, "asymmetry": 0.48, "Vzz_axis": "towards a neighbouring Au"}, "Au2": {"isomer_shift_mm_per_s": null, "quadrupole_splitting_mm_per_s": -1.54, "Vzz_1e21_V_per_m2": -13.3, "asymmetry": 0.75, "Vzz_axis": "towards a neighbouring Au"}}}, "ground_state": {"method": "r²SCAN", "program": "dft", "energy_above_hull_meV_per_atom": 75, "magnetic_order": "none"}, "notes_on_the_results": {"notes": ["The parameters are for atoms at rest. Velocities are for the γ ray of 77.3 keV. The splitting has the sign of eQVzz, for the ground level's tabulated quadrupole moment Q of +547 mb (Stone, IAEA, INDC(NDS)-0833, 2021). A site's number counts its element's sites in the structure's order.", "At Au1 the isomer shift comes out as +1.22 mm/s.", "At Au2 the isomer shift comes out as +2.22 mm/s.", "By Löwdin's projections in the DFT code, Au1's d orbitals hold 9.71 electrons, and dxy + dx²−y² − (dxz + dyz)/2 − dz² is −0.01, with z along the axis of Vzz; Au2's d orbitals hold 9.72 electrons, and dxy + dx²−y² − (dxz + dyz)/2 − dz² is +0.02, with z along the axis of Vzz. These counts move charge from anions to cations, so they compare only between sites with like neighbours, and to about 0.03 electron. A positive imbalance makes Vzz more positive, but uneven p orbitals, which aren't counted, often outweigh it.", "The isomer shift is against a source in Pt, from the density at the nucleus by a straight line that is fitted to the measured shifts of 12 sites. It misses those by nearly a fifth of their range, so the shift isn't given as a value."]}, "run_times": {"this_property": ["r²SCAN single point with electric field gradients (7 atoms, 3,240 k-points): 22 s on 16 vCPUs (AMD EPYC).", "r²SCAN single point with electric field gradients on a coarser k-mesh as a check (7 atoms, 1,440 k-points): 94 s on 4 vCPUs (Intel Xeon).", "r²SCAN single point (7 atoms, 756 k-points): 23 s on 16 vCPUs (Intel Xeon).", "Together these used 18 vCPU-minutes."]}}